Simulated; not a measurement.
{"reaction": "Sn(dmamp)2 + HF → SnF(dmamp) + Hdmamp", "what": "Exchange of dmamp in bis(1-dimethylamino-2-methyl-2-propoxo)tin with HF, in the gas", "ligands": {"dmamp": "1-dimethylamino-2-methyl-2-propoxo"}, "about": "Each species is calculated as one uncharged molecule in vacuum, in its lowest form found, whatever its form in a real solid, liquid or vapour. Molecules are chosen to fill series, and some have never been made.", "series": ["Exchange of dmamp in M(dmamp)2 with HF, in the gas", "Exchange of X in SnX2 with HF, in the gas", "Exchange of dmamp in Sn(dmamp)2 with a co-reactant, in the gas"], "method": {"program": "The DFT code, in Gaussian basis sets, with all electrons and scalar relativity (X2C).", "structures": "Shapes, conformers and spins were searched with the learned potential OrbMol-v2. The lowest few of each spin were then relaxed in PBE0-D3(BJ), which also gave the harmonic vibrations. That used x2c-TZVPPall on C and H, and the energies' basis on other atoms.", "energies": "Single points on those structures, each with a search for lower electronic states, in x2c-TZVPPall (quadruple zeta from K on) with added diffuse functions, and with no counterpoise correction. Open shells are unrestricted, and so is a singlet where that lowers it. Each species has the spin that is lowest in ωB97M-V, which is the main method. ωB97M(2) is a double hybrid.", "thermal_terms": "An ideal gas at 1 bar, of rigid rotors with PBE0-D3(BJ)'s unscaled harmonic vibrations. The entropy of modes under about 100 cm⁻¹ is damped by Grimme's formula. Only one conformer counts, so entropies and free energies of floppy molecules are rough. All the methods share these terms, and the spin–orbit shift.", "charges_and_bond_orders": "Intrinsic charges and spin populations come from the DFT code's own form of intrinsic atomic orbitals, and bond orders are Wiberg–Mayer indices in similar orbitals.", "spin_orbit_coupling": "Its shift is that of self-consistent two-component PBE0, in a triple-zeta basis with spin–orbit core potentials on heavy atoms. A light degenerate radical has its first-order lowering instead, and a free F, Cl or Br atom has its hydride's shift plus that lowering (an atom's from the DFT code's built-in PBE atom)."}, "check_against_measurements": "This reaction counts as unchecked, as the check had too few cases like it. On 30 measured exchange enthalpies (nearly all the mean, per ligand, of replacing all of a centre's halides, methyls or hydrides with HF or water), ωB97M-V is off by a mean of 5 kJ/mol (11%), and passes the marks that were set beforehand.", "check_of_the_search": "Of 139 random reactions that were searched again, with 2.5 times the effort and other random starts, 0 of 263 species and 2 of 32 saddles came out over 4 kJ/mol lower. The largest fall in a barrier was 41 kJ/mol (13%). The reaction enthalpies moved by a mean of 0.1 kJ/mol (0.04%). That leaves out 1 whose repeat hadn't ended.", "products_less_reactants": {"enthalpy_at_298_K_kJ_per_mol": {"ωB97M-V": -19.1, "PBE0-D3(BJ)": -21.2, "r²SCAN-D4": -24.3, "ωB97M(2)": -16.3}, "agreement": "The 4 values agree on its sign. They span 8 kJ/mol, or 42% of ωB97M-V's.", "its_parts_kJ_per_mol": {"ωB97M-V electronic energy": -22.6, "spin–orbit shift": 0.1, "PBE0-D3(BJ) zero-point energy": 7.8, "heating to 298 K": -4.4}, "PBE0-D3(BJ)_entropy_at_298_K_J_per_mol_K": 65, "ωB97M-V_Gibbs_energy_at_1_bar_kJ_per_mol": {"298 K": -38, "500 K": -53, "700 K": -66}, "D3(BJ)_dispersion's_part_of_PBE0's_value_kJ_per_mol": 24.7}, "barrier": {"path": "One step, in the reactant's spin, in which one molecule of the co-reactant binds to the centre, and passes a hydrogen to the leaving ligand's donor atom. No other mechanism was searched, and one may be faster. Any complex of the two reactants isn't calculated here. Where a Lewis acid meets a base such as NH3 or H2O, the barrier from their complex can be higher by 100 kJ/mol or more.", "search": "It's the lowest found in 24 tries with the learned potential OrbMol-v2, refined in PBE0-D3(BJ). Only the potential's own saddle, which lies close by, was followed downhill to both sides.", "check_against_measurements": "This kind of step is unchecked, as the check had no such case. A check on 9 measured activation energies (of β-hydride elimination from alkyls of B, Al and Ga, and of the decay of SiH4, Si2H6 and GeH4) missed its marks, as only 5 gave a saddle in PBE0. With ωB97M-V added for such saddles, 9 of the same cases give one, and ωB97M-V is off by a mean of 10 kJ/mol (6.3%), and most on Si2H6, whose saddle lies under its products. Its changes between like molecules are 83% off, and too few are clear for a verdict.", "notes": ["The saddle lies below the separate reactants, which first bind to each other.", "In enthalpy the saddle lies below the separate products, so parting those takes more than this barrier."], "from_the_separate_reactants_to_the_saddle_without_tunnelling": {"enthalpy_at_298_K_kJ_per_mol": {"ωB97M-V": -31.3, "PBE0-D3(BJ)": -33.3, "r²SCAN-D4": -40.6, "ωB97M(2)": -26.4}, "agreement": "The 4 values agree on its sign. They span 14 kJ/mol, or 45% of ωB97M-V's.", "its_parts_kJ_per_mol": {"ωB97M-V electronic energy": -33.3, "spin–orbit shift": 0.2, "PBE0-D3(BJ) zero-point energy": 7.0, "heating to 298 K": -5.2}, "PBE0-D3(BJ)_entropy_at_298_K_J_per_mol_K": -149, "ωB97M-V_Gibbs_energy_at_1_bar_kJ_per_mol": {"298 K": 13, "500 K": 45, "700 K": 77}, "D3(BJ)_dispersion's_part_of_PBE0's_value_kJ_per_mol": -8.1}, "saddle_in_PBE0-D3(BJ)": {"imaginary_wavenumber_cm⁻¹": 137, "breaking": [{"bond": "F–H", "length_Å": 1.308, "order": 0.25}, {"bond": "Sn–O", "length_Å": 2.35, "order": 0.29}], "forming": [{"bond": "O–H", "length_Å": 1.064, "order": 0.57}, {"bond": "Sn–F", "length_Å": 2.44, "order": 0.22}], "moving_hydrogen's_intrinsic_charge_e": 0.39, "centre's_intrinsic_charge_e": 0.86, "atoms_Å": "Sn 0.000 0.000 0.000; O 0.455 1.703 1.104; C 1.758 1.879 1.557; C 2.624 2.496 0.454; C 1.745 2.845 2.741; C 2.306 0.537 2.093; N 2.095 -0.612 1.208; C 3.141 -0.766 0.204; C 1.991 -1.855 1.969; H 3.682 2.539 0.727; H 2.277 3.513 0.264; H 2.526 1.950 -0.485; H 1.124 2.450 3.546; H 2.749 3.026 3.132; H 1.322 3.798 2.420; H 1.749 0.325 3.006; H 3.369 0.625 2.358; H 3.217 0.118 -0.422; H 2.903 -1.618 -0.433; H 4.115 -0.943 0.679; H 1.214 -1.756 2.722; H 2.946 -2.097 2.453; H 1.711 -2.667 1.297; O -0.821 -0.749 2.071; C -1.983 -0.201 2.665; C -1.583 0.346 4.027; C -3.030 -1.292 2.851; C -2.475 0.992 1.822; N -2.304 0.847 0.381; C -2.384 2.154 -0.262; C -3.230 -0.090 -0.243; H -1.261 -0.467 4.678; H -0.762 1.053 3.911; H -2.421 0.860 4.505; H -2.639 -2.059 3.521; H -3.299 -1.777 1.915; H -3.936 -0.878 3.299; H -1.872 1.855 2.103; H -3.525 1.211 2.066; H -1.628 2.809 0.168; H -3.378 2.602 -0.137; H -2.187 2.044 -1.330; H -3.000 -1.110 0.053; H -4.271 0.151 0.009; H -3.111 -0.033 -1.325; F -0.833 -2.268 0.344; H -0.983 -1.605 1.461"}}, "rates": {"method": "Transition-state theory for this one path, with no tunnelling or recrossing, for a free precursor molecule in 100 Pa of the co-reactant. It's capped where the step or its reverse would outrun the collisions of hard spheres 5 Å across. Where the two bind by over about 90 kJ/mol, most of the precursor can be held as their complex, and reacts more slowly than this. It's the forward rate alone, in the high-pressure limit, so a small molecule at a reactor's pressure can be far slower, and a surface far faster. The rates aren't checked against measurements, and an error of 10 kJ/mol changes one 8-fold at 300 °C. The methods share their entropies, whose error can be tenfold too, and isn't in the spread.", "200 °C": {"log10_of_the_rate_per_s": {"ωB97M-V": 5.5, "PBE0-D3(BJ)": 5.8, "r²SCAN-D4": 6.6, "ωB97M(2)": 5.0}, "spread_across_methods_in_powers_of_ten": 1.6, "in_ωB97M-V": {"set_by": "the saddle", "ΔH_kJ_per_mol": -33, "log10_of_the_prefactor_of_exp(−ΔH/RT)_per_s": 1.9}}, "300 °C": {"log10_of_the_rate_per_s": {"ωB97M-V": 5.0, "PBE0-D3(BJ)": 5.1, "r²SCAN-D4": 5.8, "ωB97M(2)": 4.5}, "spread_across_methods_in_powers_of_ten": 1.3, "in_ωB97M-V": {"set_by": "the saddle", "ΔH_kJ_per_mol": -34, "log10_of_the_prefactor_of_exp(−ΔH/RT)_per_s": 1.9}}, "400 °C": {"log10_of_the_rate_per_s": {"ωB97M-V": 4.5, "PBE0-D3(BJ)": 4.7, "r²SCAN-D4": 5.3, "ωB97M(2)": 4.2}, "spread_across_methods_in_powers_of_ten": 1.1, "in_ωB97M-V": {"set_by": "the saddle", "ΔH_kJ_per_mol": -34, "log10_of_the_prefactor_of_exp(−ΔH/RT)_per_s": 1.9}}}, "species": [{"species": "Sn(dmamp)2", "name": "bis(1-dimethylamino-2-methyl-2-propoxo)tin", "formula": "C12H28N2O2Sn", "spin": "singlet", "spins_tried": ["singlet", "triplet"], "starts_relaxed": {"by the learned potential": 38, "by DFT, until clearly higher": 5}, "in_PBE0-D3(BJ)": {"bonds_to_the_centre": [{"ligand": "dmamp", "count": 1, "binds": "by 2 of its 2 possible donor atoms", "distances_Å": {"Sn–O": 2.06, "Sn–N": 2.575}, "sum_of_those_bonds'_orders": 0.89, "ligand's_intrinsic_charge_e": -0.4}, {"ligand": "dmamp", "count": 1, "binds": "by 2 of its 2 possible donor atoms", "distances_Å": {"Sn–O": 2.042, "Sn–N": 2.457}, "sum_of_those_bonds'_orders": 0.95, "ligand's_intrinsic_charge_e": -0.39}], "angles_degrees": {"N–Sn–N": [144], "N–Sn–O": [73, 74, 79, 86], "O–Sn–O": [97]}, "centre's_charge_e": {"intrinsic": 0.78, "Bader": 1.29}, "dipole_moment_D": 0.77, "highest_filled_level_eV": -5.56, "orbital_gap_eV": 5.34, "zero_point_energy_kJ_per_mol": 1050.7, "entropy_at_298_K_J_per_mol_K": 623, "strongest_harmonic_infrared_bands_[cm⁻¹,km/mol]": [[970, 99], [1188, 99], [2994, 105], [3003, 332], [3124, 132]], "atoms_Å": "Sn 0.000 0.000 0.000; O 0.509 1.737 0.983; C 1.840 1.974 1.315; C 2.617 2.443 0.082; C 1.883 3.082 2.365; C 2.437 0.713 1.970; N 2.210 -0.520 1.217; C 3.273 -0.811 0.267; C 2.025 -1.660 2.104; H 3.686 2.553 0.281; H 2.224 3.410 -0.234; H 2.484 1.756 -0.755; H 1.305 2.790 3.244; H 2.906 3.308 2.676; H 1.440 3.989 1.952; H 1.929 0.597 2.928; H 3.508 0.846 2.179; H 3.431 0.025 -0.408; H 3.000 -1.683 -0.328; H 4.219 -1.023 0.785; H 1.153 -1.495 2.732; H 2.916 -1.831 2.725; H 1.841 -2.556 1.509; O -0.923 -0.906 1.580; C -1.874 -0.256 2.369; C -1.256 0.133 3.712; C -3.031 -1.219 2.634; C -2.361 1.056 1.695; N -2.203 1.062 0.243; C -2.251 2.421 -0.278; C -3.164 0.211 -0.441; H -0.927 -0.762 4.241; H -0.396 0.782 3.540; H -1.971 0.664 4.347; H -2.641 -2.119 3.112; H -3.528 -1.522 1.712; H -3.778 -0.772 3.295; H -1.747 1.878 2.062; H -3.407 1.260 1.964; H -1.460 3.005 0.189; H -3.224 2.891 -0.086; H -2.083 2.402 -1.356; H -3.011 -0.827 -0.151; H -4.196 0.502 -0.204; H -3.015 0.291 -1.518"}}, {"species": "HF", "name": "hydrogen fluoride", "formula": "HF", "smiles": "F", "spin": "singlet"}, {"species": "SnF(dmamp)", "name": "(1-dimethylamino-2-methyl-2-propoxo)fluorotin", "formula": "C6H14FNOSn", "spin": "singlet", "spins_tried": ["singlet", "triplet"], "starts_relaxed": {"by the learned potential": 30, "by DFT, until clearly higher": 3}, "in_PBE0-D3(BJ)": {"bonds_to_the_centre": [{"ligand": "F", "count": 1, "distances_Å": {"Sn–F": 1.988}, "bond_order": 0.55, "relaxed_force_constant_N_per_m": 251, "ligand's_intrinsic_charge_e": -0.65}, {"ligand": "dmamp", "count": 1, "binds": "by 2 of its 2 possible donor atoms", "distances_Å": {"Sn–O": 2.009, "Sn–N": 2.377}, "sum_of_those_bonds'_orders": 1.11, "ligand's_intrinsic_charge_e": -0.3}], "angles_degrees": {"F–Sn–N": [83], "F–Sn–O": [97], "N–Sn–O": [75]}, "centre's_charge_e": {"intrinsic": 0.95, "Bader": 1.35}, "dipole_moment_D": 4.51, "highest_filled_level_eV": -6.78, "orbital_gap_eV": 5.99, "zero_point_energy_kJ_per_mol": 531.4, "entropy_at_298_K_J_per_mol_K": 460, "strongest_harmonic_infrared_bands_[cm⁻¹,km/mol]": [[516, 85], [1011, 48], [1189, 69], [1233, 49], [3025, 119]], "atoms_Å": "Sn 0.000 0.000 0.000; F -0.207 -1.922 0.462; O -1.610 0.675 0.995; C -1.831 0.288 2.325; C -2.345 1.499 3.101; C -2.884 -0.815 2.371; C -0.527 -0.284 2.951; N 0.699 0.154 2.266; C 1.045 1.540 2.565; C 1.810 -0.739 2.588; H -3.249 1.871 2.617; H -2.589 1.232 4.132; H -1.619 2.311 3.119; H -3.826 -0.438 1.971; H -3.057 -1.161 3.394; H -2.557 -1.659 1.763; H -0.462 -0.028 4.016; H -0.546 -1.369 2.860; H 1.974 1.800 2.055; H 0.256 2.200 2.211; H 1.181 1.688 3.643; H 2.022 -0.735 3.663; H 2.705 -0.413 2.056; H 1.556 -1.749 2.270"}}, {"species": "Hdmamp", "name": "1-dimethylamino-2-methyl-2-propanol", "formula": "C6H15NO", "smiles": "CN(C)CC(C)(C)O", "spin": "singlet"}], "run_times": ["search over shapes, conformers and spins, with the learned potential OrbMol-v2, 4 runs (2 to 45 atoms): 10 to 394 s each on 4 vCPUs (AMD EPYC).", "PBE0-D3(BJ) relaxations and vibrations, in the DFT code (45 atoms): 1,106 s on 16 vCPUs (AMD EPYC).", "single points in four functionals, with PBE0's charges and bond orders, in the DFT code (45 atoms): 402 s on 16 vCPUs (AMD EPYC).", "PBE0-D3(BJ) relaxations and vibrations, in the DFT code (2 atoms): 4 s on 4 vCPUs (AMD EPYC).", "single points in four functionals, with PBE0's charges and bond orders, in the DFT code (2 atoms): 9 s on 4 vCPUs (AMD EPYC).", "PBE0-D3(BJ) relaxations and vibrations, in the DFT code, 2 runs (23 to 24 atoms): 56 to 715 s each on 8 vCPUs (AMD EPYC).", "single points in four functionals, with PBE0's charges and bond orders, in the DFT code, 2 runs (23 to 24 atoms): 85 to 272 s each on 8 vCPUs (AMD EPYC).", "PBE0 single points without and with spin–orbit coupling, in the DFT code, 2 runs (45 to 47 atoms): 37 to 45 s each on 16 vCPUs (AMD EPYC).", "PBE0 single points without and with spin–orbit coupling, in the DFT code (2 atoms): 3 s on 4 vCPUs (AMD EPYC).", "PBE0 single points without and with spin–orbit coupling, in the DFT code, 2 runs (23 to 24 atoms): 14 to 28 s each on 8 vCPUs (AMD EPYC).", "search for the saddle point, with the learned potential OrbMol-v2 (47 atoms): 1,921 s on 4 vCPUs (AMD EPYC).", "PBE0-D3(BJ) saddle search and vibrations, in the DFT code (47 atoms): 343 s on 32 vCPUs (AMD EPYC).", "single points in four functionals, with PBE0's charges and bond orders, in the DFT code (47 atoms): 245 s on 32 vCPUs (AMD EPYC)."]}